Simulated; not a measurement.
{"formula": "CuRh2O4", "space_group": "I4_1/amd", "property": "Raman spectrum", "method": {"name": "harmonic modes at Γ, from force constants by displacements in r²SCAN", "program": "The DFT code, with our own scripts for the modes and their symmetries", "known_error": "In our tests on 8 metals, half of 23 measured Raman lines were met within 2.1%, but three were 13 to 15% off."}, "notes": ["Only a few kinds of bond are examined in naming a mode's motion, so it may also stretch others.", "The lines' areas aren't calculated.", "Scattering by magnons is left out.", "The k-points can move a metal's low modes far: in our tests a denser mesh raised one by half in one metal, and made a large imaginary one real in another.", "The remaining notes are on the crystal's structure and ground state.", "A real form can lie above another if it is made at high pressure or temperature. DFT can also misrank two forms, as r²SCAN puts rutile above anatase, and hcp Co above bcc.", "r²SCAN binds monovalent Cu in oxides too weakly against divalent Cu and the metal, by about 0.1 eV for each Cu atom in our test against measurement. So it makes Cu₂O unstable against CuO and Cu, though the real one is stable.", "Without a U, r²SCAN can turn an insulating oxide or halide with moments into a metal.", "r²SCAN can give a metal moments that are too large, or that the real one lacks, and can choose the wrong order."], "caution": "Some of these results are doubtful; see the notes after them.", "values": {"lines_allowed_by_symmetry": 10, "strongest_line_cm-1": null, "strongest_line_percent_of_area": null, "strongest_line_efficiency_1e-9_per_cm_per_sr": null, "total_efficiency_1e-9_per_cm_per_sr": null, "lines": [{"frequency_cm-1": 89, "symmetry": "B1g", "kinetic_energy_and_motion": "Cu 100%"}, {"frequency_cm-1": 157, "symmetry": "Eg", "kinetic_energy_and_motion": "Cu 97%"}, {"frequency_cm-1": 429, "symmetry": "B1g", "kinetic_energy_and_motion": "O 100%; stretches Rh–O"}, {"frequency_cm-1": 464, "symmetry": "A1g", "kinetic_energy_and_motion": "O 100%; stretches Rh–O"}, {"frequency_cm-1": 466, "symmetry": "Eg", "kinetic_energy_and_motion": "O 100%; stretches Rh–O"}, {"frequency_cm-1": 477, "symmetry": "Eg", "kinetic_energy_and_motion": "O 97%; stretches Rh–O and Cu–O"}, {"frequency_cm-1": 481, "symmetry": "B2g", "kinetic_energy_and_motion": "O 100%; stretches Rh–O"}, {"frequency_cm-1": 517, "symmetry": "Eg", "kinetic_energy_and_motion": "O 100%; stretches Rh–O"}, {"frequency_cm-1": 537, "symmetry": "B1g", "kinetic_energy_and_motion": "O 100%; stretches Rh–O"}, {"frequency_cm-1": 568, "symmetry": "A1g", "kinetic_energy_and_motion": "O 100%; stretches Cu–O and Rh–O"}], "optical_modes_by_where_symmetry_allows_them": {"Raman": "2A1g + 3B1g + B2g + 4Eg", "infrared": "4A2u + 6Eu", "neither Raman nor infrared": "2A1u + A2g + 2B1u + 4B2u"}}, "structure": {"origin_choice": 2, "cell": {"a": 6.155, "c": 8.045}, "sites": [["Cu", "4a", 0, 0.75, 0.125], ["Rh", "8d", 0, 0, 0.5], ["O", "16h", 0, 0.0326, 0.2473]], "relaxed_in": "r²SCAN", "starting_structure": "a calculated one from the Materials Project"}, "ground_state": {"method": "r²SCAN", "program": "dft", "energy_above_hull_meV_per_atom": 19, "magnetic_order": "ferromagnetic"}, "notes_on_the_results": {"notes": ["In r²SCAN the crystal has no gap, so any laser would be in resonance.", "A separate calculation of its harmonic spectrum, by frozen waves, found no imaginary mode at its own wavevectors.", "The remaining notes are on the crystal's structure and ground state.", "The crystal's relaxation began in space group Fd-3m with 14 atoms in the primitive cell, and didn't keep that symmetry.", "The crystal lies 19 meV per atom above another structure of this formula, one built by analogy with a form of NaRh₂O₄, in space group Pnma."]}, "run_times": {"this_property": ["r²SCAN finite-difference Γ-point phonons with their ground state (14 atoms, 600 k-points, spin-polarised): 16 min on 16 vCPUs (Intel Xeon)."]}}